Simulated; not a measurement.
{"formula": "RbBaScSi3O9", "space_group": "P2_1/c", "property": "point defect", "of": {"defect": "Rb vacancy"}, "method": {"name": "HSE06 supercell at one k-point, with the atoms held where r²SCAN left them after a search in PBEsol, and corrected for its size", "program": "VASP 6.6.1, with our DFT code for the band gap and the permittivities, and pydefect 0.10.1 for the correction", "known_error": "This sort of defect wasn't checked systematically, but donors' levels deeper than 0.1 eV were 0.3 eV from measured ones on average, and anion vacancies' 0.5 eV; it binds localised holes less deeply than our study in r²SCAN, by up to 2 eV in the widest gaps."}, "notes": ["Charges from +1 to −1 were calculated, in a supercell of 120 atoms whose images lie 12.4 Å apart. There, at one mean-value k-point, away from Γ, VASP relaxed five defect structures with PBEsol, and then, with r²SCAN, the best at each charge that the defect held. A relaxation stops, often at its first step in the second functional, once it is predicted to gain under 4 meV more in the first or 8 meV in the second, and that gain is counted. One that runs out of steps may have up to 50 meV left. The size correction (after Kumagai and Oba) uses a static permittivity of 8.5 to 10.1 by axis.", "The remaining notes are on the crystal's structure and ground state.", "The gap in r²SCAN is typically 20 to 30% too narrow, by our tests."], "caution": "Some of these results are doubtful; see the notes after them.", "values": {"host_band_gap_eV": 6.5, "stable_charges": [0, -1], "further_charges_may_be_stable": true, "transition_levels": [{"charges": "0/-1", "above_valence_band_eV": 0.66, "below_conduction_band_eV": 5.84}]}, "structure": {"cell": {"a": 6.97, "b": 10.226, "c": 13.758, "beta": 120.36}, "sites": [["Rb", "4e", 0.1648, 0.0537, 0.4207], ["Ba", "4e", 0.1711, 0.0588, 0.9122], ["Sc", "4e", 0.4777, 0.5039, 0.7343], ["Si", "4e", 0.1155, 0.2482, 0.6229], ["Si", "4e", 0.2503, 0.7465, 0.816], ["Si", "4e", 0.3698, 0.7357, 0.058], ["O", "4e", 0.0092, 0.2478, 0.2067], ["O", "4e", 0.0998, 0.7149, 0.0048], ["O", "4e", 0.1939, 0.1072, 0.1107], ["O", "4e", 0.2408, 0.6297, 0.7364], ["O", "4e", 0.2793, 0.1275, 0.6536], ["O", "4e", 0.3014, 0.6069, 0.295], ["O", "4e", 0.4097, 0.706, 0.9498], ["O", "4e", 0.44, 0.6132, 0.5899], ["O", "4e", 0.4945, 0.1252, 0.352]], "relaxed_in": "r²SCAN", "starting_structure": "a measured one from the Crystallography Open Database"}, "ground_state": {"method": "r²SCAN", "program": "our DFT code", "energy_above_hull_meV_per_atom": 0, "magnetic_order": "none"}, "notes_on_the_results": {"notes": ["VASP then ran HSE06 on two of the defect's structures and on the perfect cell, with the atoms held. Those are the states that were stable in r²SCAN or might become so, and the hybrid hasn't tested any other charge. The valence-band top is the perfect cell's highest level, moved by r²SCAN's step from its k-point to the true top, and the gap of 6.5 eV is HSE06's by our DFT code.", "As the Fermi level rises through the gap, the defect's charge goes from 0 to −1. (0/−1) lies 0.66 eV above the valence-band top and 5.84 eV below the conduction-band bottom. No positive state was found to be stable in the gap (but no starting structure put a second hole into the first one's distortion).", "Counting from the valence-band top, the study from r²SCAN's energies, in the same gap, has (0/−1) at 1.55 eV. That study's energy at a charge of 0 isn't plain r²SCAN's, whose self-interaction tends to spread a carrier. The trapped hole's energy is taken from its orbital, as calculated in the same structure without that carrier.", "At a charge of −1, its 12 nearest O (at first 2.98 to 3.49 Å away) move about 0.05 Å outwards, and its 5 nearest Si (at first 3.41 to 3.62 Å away) move by under 0.05 Å on average. At a charge of 0, with one unpaired electron and 73% of the atoms' spin on one O, its 12 nearest O (at first 2.98 to 3.49 Å away) move about 0.05 Å outwards, and its 5 nearest Si (at first 3.41 to 3.62 Å away) move by under 0.05 Å on average.", "With self-interaction taken out, the study in r²SCAN traps a hole 1.55 eV from the valence-band top, at a charge of 0. Methods can differ by half an eV or more on such a carrier, even on one structure.", "HSE06 often makes so wide a gap too narrow, by a few tenths of an eV or, in the widest, by over 2 eV, so levels may lie further from one edge or both than is given, and one just inside the true gap may be missed."]}, "run_times": {"this_property": ["Our DFT code, r²SCAN single point (60 atoms, 12 k-points): 15 s on 16 vCPUs (Intel Xeon).", "Our DFT code, HSE06 single point with band energies (60 atoms, 8 k-points, bands at 1 k-point): 5.2 min on 32 vCPUs (Intel Xeon).", "Our DFT code, r²SCAN single point with band energies (60 atoms, 36 k-points, bands at 4 k-points): 16 s on 16 vCPUs (AMD EPYC).", "Our DFT code, r²SCAN DFPT Γ-point phonons, permittivity and Born charges with their ground state (60 atoms, 12 k-points, further k-points of its own for the field's response): 4.9 min on 16 vCPUs (Intel Xeon).", "pydefect, finite-size charge corrections, 14 runs: 2 to 3 s each on 4 vCPUs, summing to 29 s.", "Its runs, timed or not, include those on the perfect crystal, and the semilocal search for the defect's structures."]}}